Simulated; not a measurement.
{"material": "amorphous Nb₀.₆Si₀.₄O₂.₃ on GaN", "family": "amorphous insulators on GaN and silicon carbide", "design": {"channel": "GaN", "host": "Nb", "guest": "Si", "share": 0.4, "nitrogen": 0}, "what": "one periodic stack of amorphous Nb₀.₆Si₀.₄O₂.₃ and GaN(0001), with two interfaces", "formula": "Ga120Nb20H18N120O85Si13", "method": "Quenched from the melt with the learned potential PET-MAD, and partly relaxed in r²SCAN with the channel's inner planes held. The barriers use this stack's line-up, HSE06 edges for the channel, and dielectric-dependent PBE0 edges for the vibrating glass. The channel is two mirrored halves, whose backs are capped with hydrogen and face each other across a gap.", "check_against_measurements": {"summary": "Barriers for holes were compared with 18 photoemission values from three groups, mostly of simple oxides on GaN. A change of insulator within one group's values was 0.63 eV off, against 1.03 eV for predicting no change, but among the metal oxides alone it was hardly better than predicting no change. Barriers for electrons failed the same check (1.6 eV off, no better than no change), and oxynitrides, the interface's own dipole and the other properties are unchecked.", "properties": {"barrier for holes": {"bar": "missed, with an error in a change of 0.63 eV, where 0.5 was allowed and predicting no change gives 1.03", "least_change_taken_as_resolved": "0.65 eV"}}, "failed": {"barrier for electrons": "an error in a change of 1.63 eV, against a bar of 0.50 and 1.60 for predicting no change"}}, "known_limit": "Against 12 measured cases on GaN and SiC, ten of this method's conduction edges were within about 0.8 eV, as often high as low. MgO's was about 3 eV too low, and that of an oxide of Al and Ti 1.5 eV too high. So a change in the barrier for electrons between insulators was no better than predicting none.", "caveats": ["By our own rule, a cell is partly crystallised if its cations' strongest Bragg peak is over half a perfect crystal's. Glassy ones have 0.15 to 0.4 of it, and some lie between.", "The hybrid's gaps of these glasses can miss those of real films by about 2 eV either way. Silica's is 9.9 eV against a measured 8.9 (Afanas'ev and Stesmans, 2000), and MgO's barriers on GaN are 2.3 eV for holes and 0.1 for electrons, against a measured 1.2 and 2.8 (Supardan and colleagues, 2019)."], "quench_ps": 13.8, "partly_crystallised": false, "strongest_bragg_peak_of_the_cations": 0.294, "barriers_ev": {"electrons": 1.385, "holes": 1.6}, "r2scan_gap_at_one_k_point_ev": 2.38, "largest_force_left_ev_angstrom": 0.133, "structure_from_learned_potential": {"lattice_angstrom": [[9.567, 5.524, 0.0], [-9.567, 5.524, 0.0], [0.0, 0.0, 48.001]], "sites_fractional": [["Ga", 0.9961, 0.4994, 0.5818], ["Ga", 0.1623, 0.8358, 0.5825], ["Ga", 0.0008, 0.0044, 0.585], ["Ga", 0.163, 0.3362, 0.5837], ["Ga", 0.3316, 0.6688, 0.5822], ["Ga", 0.3303, 0.1651, 0.586], ["Ga", 0.4961, 0.5048, 0.5869], ["Ga", 0.6693, 0.8365, 0.5849], ["Ga", 0.4985, 0.0029, 0.5851], ["Ga", 0.6678, 0.3318, 0.5821], ["Ga", 0.8219, 0.6581, 0.5871], ["Ga", 0.8315, 0.1667, 0.5837], ["N", 0.1642, 0.6691, 0.5695], ["N", 0.3314, 0.0017, 0.571], ["N", 0.1686, 0.1702, 0.5712], ["N", 0.3317, 0.5012, 0.5711], ["N", 0.5022, 0.8371, 0.572], ["N", 0.4968, 0.3354, 0.5735], ["N", 0.6628, 0.6664, 0.5718], ["N", 0.834, 0.0003, 0.571], ["N", 0.665, 0.1639, 0.5701], ["N", 0.8309, 0.5026, 0.5701], ["N", 0.9895, 0.83, 0.5728], ["N", 0.9958, 0.3334, 0.5699], ["Ga", 0.1664, 0.667, 0.5296], ["Ga", 0.3336, 0.0007, 0.5304], ["Ga", 0.1672, 0.167, 0.5306], ["Ga", 0.3335, 0.4997, 0.5305], ["Ga", 0.5012, 0.8346, 0.5308], ["Ga", 0.4987, 0.3338, 0.5314], ["Ga", 0.6664, 0.6663, 0.5311], ["Ga", 0.8336, 0.9998, 0.5305], ["Ga", 0.6667, 0.1658, 0.53], ["Ga", 0.8334, 0.5014, 0.5299], ["Ga", 0.9973, 0.8323, 0.5312], ["Ga", 0.9993, 0.333, 0.5298], ["N", 0.0, 0.5, 0.5171], ["N", 0.1667, 0.8333, 0.5171], ["N", 0.0, 0.0, 0.5171], ["N", 0.1667, 0.3333, 0.5171], ["N", 0.3333, 0.6667, 0.5171], ["N", 0.3333, 0.1667, 0.5171], ["N", 0.5, 0.5, 0.5171], ["N", 0.6667, 0.8333, 0.5171], ["N", 0.5, 0.0, 0.5171], ["N", 0.6667, 0.3333, 0.5171], ["N", 0.8333, 0.6667, 0.5171], ["N", 0.8333, 0.1667, 0.5171], ["Ga", 0.0, 0.5, 0.4763], ["Ga", 0.1667, 0.8333, 0.4763], ["Ga", 0.0, 0.0, 0.4763], ["Ga", 0.1667, 0.3333, 0.4763], ["Ga", 0.3333, 0.6667, 0.4763], ["Ga", 0.3333, 0.1667, 0.4763], ["Ga", 0.5, 0.5, 0.4763], ["Ga", 0.6667, 0.8333, 0.4763], ["Ga", 0.5, 0.0, 0.4763], ["Ga", 0.6667, 0.3333, 0.4763], ["Ga", 0.8333, 0.6667, 0.4763], ["Ga", 0.8333, 0.1667, 0.4763], ["N", 0.1667, 0.6667, 0.463], ["N", 0.3333, 1.0, 0.463], ["N", 0.1667, 0.1667, 0.463], ["N", 0.3333, 0.5, 0.463], ["N", 0.5, 0.8333, 0.463], ["N", 0.5, 0.3333, 0.463], ["N", 0.6667, 0.6667, 0.463], ["N", 0.8333, 1.0, 0.463], ["N", 0.6667, 0.1667, 0.463], ["N", 0.8333, 0.5, 0.463], ["N", 0.0, 0.8333, 0.463], ["N", 1.0, 0.3333, 0.463], ["Ga", 0.1667, 0.6667, 0.4222], ["Ga", 0.3333, 1.0, 0.4222], ["Ga", 0.1667, 0.1667, 0.4222], ["Ga", 0.3333, 0.5, 0.4222], ["Ga", 0.5, 0.8333, 0.4222], ["Ga", 0.5, 0.3333, 0.4222], ["Ga", 0.6667, 0.6667, 0.4222], ["Ga", 0.8333, 1.0, 0.4222], ["Ga", 0.6667, 0.1667, 0.4222], ["Ga", 0.8333, 0.5, 0.4222], ["Ga", 0.0, 0.8333, 0.4222], ["Ga", 1.0, 0.3333, 0.4222], ["N", 0.0, 0.5, 0.4089], ["N", 0.1667, 0.8333, 0.4089], ["N", 0.0, 0.0, 0.4089], ["N", 0.1667, 0.3333, 0.4089], ["N", 0.3333, 0.6667, 0.4089], ["N", 0.3333, 0.1667, 0.4089], ["N", 0.5, 0.5, 0.4089], ["N", 0.6667, 0.8333, 0.4089], ["N", 0.5, 0.0, 0.4089], ["N", 0.6667, 0.3333, 0.4089], ["N", 0.8333, 0.6667, 0.4089], ["N", 0.8333, 0.1667, 0.4089], ["Ga", 0.0, 0.5, 0.3681], ["Ga", 0.1667, 0.8333, 0.3681], ["Ga", 0.0, 0.0, 0.3681], ["Ga", 0.1667, 0.3333, 0.3681], ["Ga", 0.3333, 0.6667, 0.3681], ["Ga", 0.3333, 0.1667, 0.3681], ["Ga", 0.5, 0.5, 0.3681], ["Ga", 0.6667, 0.8333, 0.3681], ["Ga", 0.5, 0.0, 0.3681], ["Ga", 0.6667, 0.3333, 0.3681], ["Ga", 0.8333, 0.6667, 0.3681], ["Ga", 0.8333, 0.1667, 0.3681], ["N", 0.1667, 0.6667, 0.3548], ["N", 0.3333, 1.0, 0.3548], ["N", 0.1667, 0.1667, 0.3548], ["N", 0.3333, 0.5, 0.3548], ["N", 0.5, 0.8333, 0.3548], ["N", 0.5, 0.3333, 0.3548], ["N", 0.6667, 0.6667, 0.3548], ["N", 0.8333, 1.0, 0.3548], ["N", 0.6667, 0.1667, 0.3548], ["N", 0.8333, 0.5, 0.3548], ["N", 0.0, 0.8333, 0.3548], ["N", 1.0, 0.3333, 0.3548], ["H", 0.3333, 1.0, 0.3335], ["H", 0.1667, 0.1667, 0.3335], ["H", 0.3333, 0.5, 0.3335], ["H", 0.5, 0.8333, 0.3335], ["H", 0.6667, 0.6667, 0.3335], ["H", 0.6667, 0.1667, 0.3335], ["H", 0.8333, 0.5, 0.3335], ["H", 0.0, 0.8333, 0.3335], ["H", 1.0, 0.3333, 0.3335], ["Ga", 0.0049, 0.5032, 0.0011], ["Ga", 0.1706, 0.8389, 0.0003], ["Ga", 0.0031, 0.0015, 0.9999], ["Ga", 0.1706, 0.3355, 0.999], ["Ga", 0.3355, 0.6702, 0.9997], ["Ga", 0.3363, 0.1698, 0.9998], ["Ga", 0.5001, 0.4998, 0.0016], ["Ga", 0.6675, 0.8351, 0.0008], ["Ga", 0.5015, 0.0027, 0.0001], ["Ga", 0.6725, 0.3368, 0.0002], ["Ga", 0.8372, 0.6681, 0.0016], ["Ga", 0.8341, 0.1678, 0.9991], ["N", 0.1695, 0.6712, 0.0134], ["N", 0.3364, 0.0052, 0.0138], ["N", 0.1689, 0.1695, 0.0132], ["N", 0.3352, 0.5032, 0.0134], ["N", 0.5019, 0.835, 0.0134], ["N", 0.5045, 0.335, 0.0131], ["N", 0.668, 0.6674, 0.0139], ["N", 0.8356, 0.0021, 0.0123], ["N", 0.6689, 0.1681, 0.0133], ["N", 0.8384, 0.5031, 0.0141], ["N", 0.002, 0.835, 0.0137], ["N", 0.003, 0.3333, 0.013], ["Ga", 0.1672, 0.6676, 0.054], ["Ga", 0.3338, 0.0009, 0.0541], ["Ga", 0.1672, 0.1674, 0.0538], ["Ga", 0.3331, 0.5005, 0.054], ["Ga", 0.5, 0.8335, 0.054], ["Ga", 0.5007, 0.3331, 0.054], ["Ga", 0.6667, 0.6667, 0.0544], ["Ga", 0.8339, 0.0006, 0.0537], ["Ga", 0.667, 0.1666, 0.0538], ["Ga", 0.8341, 0.5002, 0.0544], ["Ga", 0.0005, 0.8337, 0.0542], ["Ga", 0.0005, 0.3328, 0.0537], ["N", 0.0, 0.5, 0.0674], ["N", 0.1667, 0.8333, 0.0674], ["N", 0.0, 0.0, 0.0674], ["N", 0.1667, 0.3333, 0.0674], ["N", 0.3333, 0.6667, 0.0674], ["N", 0.3333, 0.1667, 0.0674], ["N", 0.5, 0.5, 0.0674], ["N", 0.6667, 0.8333, 0.0674], ["N", 0.5, 0.0, 0.0674], ["N", 0.6667, 0.3333, 0.0674], ["N", 0.8333, 0.6667, 0.0674], ["N", 0.8333, 0.1667, 0.0674], ["Ga", 0.0, 0.5, 0.1082], ["Ga", 0.1667, 0.8333, 0.1082], ["Ga", 0.0, 0.0, 0.1082], ["Ga", 0.1667, 0.3333, 0.1082], ["Ga", 0.3333, 0.6667, 0.1082], ["Ga", 0.3333, 0.1667, 0.1082], ["Ga", 0.5, 0.5, 0.1082], ["Ga", 0.6667, 0.8333, 0.1082], ["Ga", 0.5, 0.0, 0.1082], ["Ga", 0.6667, 0.3333, 0.1082], ["Ga", 0.8333, 0.6667, 0.1082], ["Ga", 0.8333, 0.1667, 0.1082], ["N", 0.1667, 0.6667, 0.1216], ["N", 0.3333, 1.0, 0.1216], ["N", 0.1667, 0.1667, 0.1216], ["N", 0.3333, 0.5, 0.1216], ["N", 0.5, 0.8333, 0.1216], ["N", 0.5, 0.3333, 0.1216], ["N", 0.6667, 0.6667, 0.1216], ["N", 0.8333, 1.0, 0.1216], ["N", 0.6667, 0.1667, 0.1216], ["N", 0.8333, 0.5, 0.1216], ["N", 0.0, 0.8333, 0.1216], ["N", 1.0, 0.3333, 0.1216], ["Ga", 0.1667, 0.6667, 0.1623], ["Ga", 0.3333, 1.0, 0.1623], ["Ga", 0.1667, 0.1667, 0.1623], ["Ga", 0.3333, 0.5, 0.1623], ["Ga", 0.5, 0.8333, 0.1623], ["Ga", 0.5, 0.3333, 0.1623], ["Ga", 0.6667, 0.6667, 0.1623], ["Ga", 0.8333, 1.0, 0.1623], ["Ga", 0.6667, 0.1667, 0.1623], ["Ga", 0.8333, 0.5, 0.1623], ["Ga", 0.0, 0.8333, 0.1623], ["Ga", 1.0, 0.3333, 0.1623], ["N", 0.0, 0.5, 0.1757], ["N", 0.1667, 0.8333, 0.1757], ["N", 0.0, 0.0, 0.1757], ["N", 0.1667, 0.3333, 0.1757], ["N", 0.3333, 0.6667, 0.1757], ["N", 0.3333, 0.1667, 0.1757], ["N", 0.5, 0.5, 0.1757], ["N", 0.6667, 0.8333, 0.1757], ["N", 0.5, 0.0, 0.1757], ["N", 0.6667, 0.3333, 0.1757], ["N", 0.8333, 0.6667, 0.1757], ["N", 0.8333, 0.1667, 0.1757], ["Ga", 0.0, 0.5, 0.2164], ["Ga", 0.1667, 0.8333, 0.2164], ["Ga", 0.0, 0.0, 0.2164], ["Ga", 0.1667, 0.3333, 0.2164], ["Ga", 0.3333, 0.6667, 0.2164], ["Ga", 0.3333, 0.1667, 0.2164], ["Ga", 0.5, 0.5, 0.2164], ["Ga", 0.6667, 0.8333, 0.2164], ["Ga", 0.5, 0.0, 0.2164], ["Ga", 0.6667, 0.3333, 0.2164], ["Ga", 0.8333, 0.6667, 0.2164], ["Ga", 0.8333, 0.1667, 0.2164], ["N", 0.1667, 0.6667, 0.2298], ["N", 0.3333, 1.0, 0.2298], ["N", 0.1667, 0.1667, 0.2298], ["N", 0.3333, 0.5, 0.2298], ["N", 0.5, 0.8333, 0.2298], ["N", 0.5, 0.3333, 0.2298], ["N", 0.6667, 0.6667, 0.2298], ["N", 0.8333, 1.0, 0.2298], ["N", 0.6667, 0.1667, 0.2298], ["N", 0.8333, 0.5, 0.2298], ["N", 0.0, 0.8333, 0.2298], ["N", 1.0, 0.3333, 0.2298], ["H", 0.3333, 1.0, 0.251], ["H", 0.1667, 0.1667, 0.251], ["H", 0.3333, 0.5, 0.251], ["H", 0.5, 0.8333, 0.251], ["H", 0.6667, 0.6667, 0.251], ["H", 0.6667, 0.1667, 0.251], ["H", 0.8333, 0.5, 0.251], ["H", 0.0, 0.8333, 0.251], ["H", 1.0, 0.3333, 0.251], ["O", 0.6984, 0.477, 0.8721], ["O", 0.2882, 0.9346, 0.9126], ["O", 0.3888, 0.8454, 0.7143], ["Si", 0.7118, 0.2497, 0.7355], ["Nb", 0.6407, 0.0154, 0.8225], ["Si", 0.7386, 0.0001, 0.7588], ["O", 0.3934, 0.0937, 0.7638], ["O", 0.561, 0.3564, 0.6555], ["Si", 0.0677, 0.5095, 0.7756], ["O", 0.7125, 0.612, 0.7459], ["O", 0.1614, 0.9312, 0.8619], ["O", 0.5403, 0.7913, 0.8296], ["Nb", 0.515, 0.1574, 0.6508], ["Nb", 0.07, 0.0763, 0.6962], ["O", 0.6312, 0.9534, 0.7843], ["O", 0.7263, 0.2128, 0.8117], ["O", 0.4908, 0.5444, 0.6251], ["Si", 0.352, 0.5498, 0.7733], ["O", 0.8621, 0.3882, 0.8524], ["O", 0.72, 0.3568, 0.9631], ["O", 0.7846, 0.4761, 0.8082], ["O", 0.2371, 0.7593, 0.8571], ["O", 0.1517, 0.8295, 0.6212], ["O", 0.6813, 0.7015, 0.686], ["Nb", 0.2759, 0.919, 0.8339], ["O", 0.1858, 0.6822, 0.6736], ["O", 0.1997, 0.1593, 0.9161], ["Nb", 0.1432, 0.977, 0.937], ["Nb", 0.9986, 0.2169, 0.6454], ["Nb", 0.6842, 0.4945, 0.778], ["O", 0.19, 0.5181, 0.713], ["O", 0.3176, 0.1362, 0.6258], ["O", 0.02, 0.6231, 0.7675], ["O", 0.8326, 0.1828, 0.9603], ["O", 0.1999, 0.6733, 0.9151], ["O", 0.4884, 0.9843, 0.9627], ["Nb", 0.3789, 0.8499, 0.9357], ["Si", 0.0, 0.9803, 0.7606], ["Nb", 0.6238, 0.6972, 0.7256], ["O", 0.121, 0.9743, 0.669], ["O", 0.4466, 0.6063, 0.7108], ["O", 0.6655, 0.6434, 0.9075], ["Si", 0.1462, 0.3836, 0.7329], ["O", 0.9827, 0.9545, 0.7272], ["Nb", 0.6676, 0.6612, 0.9463], ["O", 0.2024, 0.8678, 0.7426], ["O", 0.8796, 0.0095, 0.7713], ["O", 0.7103, 0.3595, 0.758], ["O", 0.664, 0.8099, 0.9621], ["O", 0.6708, 0.6308, 0.8052], ["O", 0.5554, 0.1532, 0.7232], ["O", 0.3079, 0.1112, 0.8179], ["O", 0.0398, 0.0476, 0.6226], ["O", 0.0257, 0.995, 0.962], ["O", 0.8199, 0.3469, 0.7117], ["O", 0.1879, 0.8688, 0.9625], ["O", 0.0044, 0.5225, 0.62], ["Si", 0.8266, 0.3398, 0.6784], ["O", 0.1467, 0.1176, 0.7701], ["O", 0.2756, 0.4094, 0.7539], ["O", 0.0983, 0.2411, 0.7164], ["O", 0.8296, 0.4765, 0.6649], ["O", 0.4828, 0.3771, 0.9078], ["O", 0.7698, 0.033, 0.8444], ["O", 0.7872, 0.3578, 0.9063], ["Nb", 0.3282, 0.3182, 0.9335], ["O", 0.3672, 0.5069, 0.8056], ["Si", 0.8311, 0.4571, 0.8788], ["Nb", 0.5966, 0.692, 0.6491], ["O", 0.5096, 0.5414, 0.8621], ["O", 0.0138, 0.4884, 0.9625], ["O", 0.4998, 0.8466, 0.914], ["O", 0.5012, 0.0346, 0.6227], ["O", 0.6904, 0.8327, 0.6238], ["Si", 0.1726, 0.0857, 0.6433], ["Si", 0.109, 0.7931, 0.7697], ["O", 0.8178, 0.6635, 0.9628], ["O", 0.3193, 0.6737, 0.9613], ["O", 0.9677, 0.6113, 0.884], ["O", 0.309, 0.6824, 0.6198], ["Nb", 0.3601, 0.021, 0.7213], ["O", 0.9931, 0.4323, 0.8045], ["O", 0.9946, 0.8439, 0.7746], ["O", 0.2385, 0.6026, 0.7769], ["O", 0.3151, 0.4768, 0.916], ["O", 0.7647, 0.1475, 0.7473], ["O", 0.4661, 0.7323, 0.6648], ["O", 0.923, 0.0624, 0.6754], ["O", 0.505, 0.6569, 0.762], ["Nb", 0.5289, 0.6255, 0.8263], ["O", 0.3995, 0.0453, 0.6784], ["O", 0.2063, 0.3639, 0.9609], ["O", 0.1791, 0.2155, 0.6619], ["O", 0.0242, 0.3744, 0.9186], ["O", 0.6861, 0.1984, 0.6682], ["Nb", 0.139, 0.7817, 0.8878], ["O", 0.2666, 0.1122, 0.7148], ["Si", 0.7156, 0.4519, 0.6407], ["Nb", 0.1862, 0.5102, 0.9337], ["Nb", 0.853, 0.3391, 0.9421], ["O", 0.9651, 0.3358, 0.6687], ["O", 0.85, 0.1521, 0.6214], ["Nb", 0.3338, 0.6849, 0.6959], ["O", 0.2001, 0.835, 0.7991], ["O", 0.0254, 0.8463, 0.9123], ["O", 0.7588, 0.6, 0.6251], ["O", 0.4671, 0.0008, 0.8383], ["O", 0.3346, 0.1927, 0.9614], ["O", 0.1357, 0.3422, 0.6211], ["O", 0.5105, 0.503, 0.9618], ["Nb", 0.1558, 0.6764, 0.6355], ["Nb", 0.3306, 0.1862, 0.7834], ["O", 0.4937, 0.3732, 0.7826], ["Si", 0.5846, 0.5049, 0.887], ["Si", 0.8406, 0.3722, 0.819], ["O", 0.6985, 0.3292, 0.6192], ["O", 0.0285, 0.3857, 0.7532], ["O", 0.6888, 0.8867, 0.733]]}, "structure_after_r2scan": {"lattice_angstrom": [[9.567, 5.524, 0.0], [-9.567, 5.524, 0.0], [0.0, 0.0, 48.001]], "sites_fractional": [["Ga", 0.9963, 0.4976, 0.5821], ["Ga", 0.1624, 0.8335, 0.5827], ["Ga", 0.001, 0.0021, 0.5851], ["Ga", 0.1629, 0.3341, 0.5841], ["Ga", 0.3314, 0.667, 0.5824], ["Ga", 0.3305, 0.163, 0.586], ["Ga", 0.4953, 0.501, 0.5864], ["Ga", 0.6683, 0.833, 0.5855], ["Ga", 0.4987, 0.0009, 0.5851], ["Ga", 0.6675, 0.3297, 0.5822], ["Ga", 0.8212, 0.655, 0.5874], ["Ga", 0.8316, 0.1645, 0.584], ["N", 0.1641, 0.6673, 0.5695], ["N", 0.3314, 0.9997, 0.571], ["N", 0.1685, 0.1683, 0.5713], ["N", 0.3311, 0.4993, 0.5711], ["N", 0.5023, 0.8353, 0.572], ["N", 0.4967, 0.3326, 0.5731], ["N", 0.6629, 0.664, 0.5719], ["N", 0.8334, 0.9975, 0.5714], ["N", 0.6656, 0.1624, 0.5702], ["N", 0.8308, 0.5006, 0.5702], ["N", 0.9896, 0.8279, 0.5729], ["N", 0.9959, 0.3314, 0.5701], ["Ga", 0.1664, 0.6669, 0.5296], ["Ga", 0.3336, 0.0005, 0.5305], ["Ga", 0.1673, 0.167, 0.5308], ["Ga", 0.3332, 0.4995, 0.5305], ["Ga", 0.5012, 0.8345, 0.5309], ["Ga", 0.4987, 0.3334, 0.5313], ["Ga", 0.6665, 0.6663, 0.5312], ["Ga", 0.8334, 0.9994, 0.5308], ["Ga", 0.6668, 0.1657, 0.5301], ["Ga", 0.8334, 0.5013, 0.5301], ["Ga", 0.9972, 0.832, 0.5313], ["Ga", 0.9994, 0.3328, 0.53], ["N", 0.0, 0.5, 0.5171], ["N", 0.1667, 0.8333, 0.5171], ["N", 0.0, 0.0, 0.5171], ["N", 0.1667, 0.3333, 0.5171], ["N", 0.3333, 0.6667, 0.5171], ["N", 0.3333, 0.1667, 0.5171], ["N", 0.5, 0.5, 0.5171], ["N", 0.6667, 0.8333, 0.5171], ["N", 0.5, 0.0, 0.5171], ["N", 0.6667, 0.3333, 0.5171], ["N", 0.8333, 0.6667, 0.5171], ["N", 0.8333, 0.1667, 0.5171], ["Ga", 0.0, 0.5, 0.4763], ["Ga", 0.1667, 0.8333, 0.4763], ["Ga", 0.0, 0.0, 0.4763], ["Ga", 0.1667, 0.3333, 0.4763], ["Ga", 0.3333, 0.6667, 0.4763], ["Ga", 0.3333, 0.1667, 0.4763], ["Ga", 0.5, 0.5, 0.4763], ["Ga", 0.6667, 0.8333, 0.4763], ["Ga", 0.5, 0.0, 0.4763], ["Ga", 0.6667, 0.3333, 0.4763], ["Ga", 0.8333, 0.6667, 0.4763], ["Ga", 0.8333, 0.1667, 0.4763], ["N", 0.1667, 0.6667, 0.463], ["N", 0.3333, 1.0, 0.463], ["N", 0.1667, 0.1667, 0.463], ["N", 0.3333, 0.5, 0.463], ["N", 0.5, 0.8333, 0.463], ["N", 0.5, 0.3333, 0.463], ["N", 0.6667, 0.6667, 0.463], ["N", 0.8333, 1.0, 0.463], ["N", 0.6667, 0.1667, 0.463], ["N", 0.8333, 0.5, 0.463], ["N", 0.0, 0.8333, 0.463], ["N", 1.0, 0.3333, 0.463], ["Ga", 0.1667, 0.6667, 0.4222], ["Ga", 0.3333, 1.0, 0.4222], ["Ga", 0.1667, 0.1667, 0.4222], ["Ga", 0.3333, 0.5, 0.4222], ["Ga", 0.5, 0.8333, 0.4222], ["Ga", 0.5, 0.3333, 0.4222], ["Ga", 0.6667, 0.6667, 0.4222], ["Ga", 0.8333, 1.0, 0.4222], ["Ga", 0.6667, 0.1667, 0.4222], ["Ga", 0.8333, 0.5, 0.4222], ["Ga", 0.0, 0.8333, 0.4222], ["Ga", 1.0, 0.3333, 0.4222], ["N", 0.0, 0.5, 0.4089], ["N", 0.1667, 0.8333, 0.4089], ["N", 0.0, 0.0, 0.4089], ["N", 0.1667, 0.3333, 0.4089], ["N", 0.3333, 0.6667, 0.4089], ["N", 0.3333, 0.1667, 0.4089], ["N", 0.5, 0.5, 0.4089], ["N", 0.6667, 0.8333, 0.4089], ["N", 0.5, 0.0, 0.4089], ["N", 0.6667, 0.3333, 0.4089], ["N", 0.8333, 0.6667, 0.4089], ["N", 0.8333, 0.1667, 0.4089], ["Ga", 0.0, 0.5, 0.3681], ["Ga", 0.1667, 0.8333, 0.3681], ["Ga", 0.0, 0.0, 0.3681], ["Ga", 0.1667, 0.3333, 0.3681], ["Ga", 0.3333, 0.6667, 0.3681], ["Ga", 0.3333, 0.1667, 0.3681], ["Ga", 0.5, 0.5, 0.3681], ["Ga", 0.6667, 0.8333, 0.3681], ["Ga", 0.5, 0.0, 0.3681], ["Ga", 0.6667, 0.3333, 0.3681], ["Ga", 0.8333, 0.6667, 0.3681], ["Ga", 0.8333, 0.1667, 0.3681], ["N", 0.1667, 0.6667, 0.3548], ["N", 0.3333, 1.0, 0.3548], ["N", 0.1667, 0.1667, 0.3548], ["N", 0.3333, 0.5, 0.3548], ["N", 0.5, 0.8333, 0.3548], ["N", 0.5, 0.3333, 0.3548], ["N", 0.6667, 0.6667, 0.3548], ["N", 0.8333, 1.0, 0.3548], ["N", 0.6667, 0.1667, 0.3548], ["N", 0.8333, 0.5, 0.3548], ["N", 0.0, 0.8333, 0.3548], ["N", 1.0, 0.3333, 0.3548], ["H", 0.3333, 1.0, 0.3335], ["H", 0.1667, 0.1667, 0.3335], ["H", 0.3333, 0.5, 0.3335], ["H", 0.5, 0.8333, 0.3335], ["H", 0.6667, 0.6667, 0.3335], ["H", 0.6667, 0.1667, 0.3335], ["H", 0.8333, 0.5, 0.3335], ["H", 0.0, 0.8333, 0.3335], ["H", 1.0, 0.3333, 0.3335], ["Ga", 0.0043, 0.5023, 0.0009], ["Ga", 0.17, 0.8385, 0.0], ["Ga", 0.0029, 0.0006, 0.9996], ["Ga", 0.1701, 0.3348, 0.9992], ["Ga", 0.3349, 0.6695, 0.9996], ["Ga", 0.3363, 0.1697, 0.0], ["Ga", 0.5, 0.4994, 0.0013], ["Ga", 0.6672, 0.8345, 0.0004], ["Ga", 0.5007, 0.0016, 0.0001], ["Ga", 0.6725, 0.3362, 0.0002], ["Ga", 0.8366, 0.6676, 0.0013], ["Ga", 0.8337, 0.167, 0.9994], ["N", 0.1691, 0.6707, 0.0133], ["N", 0.3359, 0.0046, 0.0138], ["N", 0.1684, 0.1687, 0.0131], ["N", 0.335, 0.5027, 0.0133], ["N", 0.5016, 0.8342, 0.0134], ["N", 0.5047, 0.3352, 0.0132], ["N", 0.6677, 0.667, 0.0138], ["N", 0.8355, 0.0011, 0.0123], ["N", 0.6682, 0.1671, 0.0133], ["N", 0.8384, 0.503, 0.014], ["N", 0.0016, 0.8345, 0.0136], ["N", 0.0027, 0.3328, 0.0131], ["Ga", 0.1671, 0.6675, 0.0539], ["Ga", 0.3338, 0.0008, 0.0541], ["Ga", 0.1669, 0.1672, 0.0538], ["Ga", 0.3332, 0.5004, 0.054], ["Ga", 0.5, 0.8333, 0.0539], ["Ga", 0.5007, 0.3332, 0.054], ["Ga", 0.6668, 0.6668, 0.0543], ["Ga", 0.8339, 0.0004, 0.0536], ["Ga", 0.6668, 0.1665, 0.0539], ["Ga", 0.8341, 0.5004, 0.0543], ["Ga", 0.0005, 0.8337, 0.0541], ["Ga", 0.0005, 0.3329, 0.0538], ["N", 0.0, 0.5, 0.0674], ["N", 0.1667, 0.8333, 0.0674], ["N", 0.0, 0.0, 0.0674], ["N", 0.1667, 0.3333, 0.0674], ["N", 0.3333, 0.6667, 0.0674], ["N", 0.3333, 0.1667, 0.0674], ["N", 0.5, 0.5, 0.0674], ["N", 0.6667, 0.8333, 0.0674], ["N", 0.5, 0.0, 0.0674], ["N", 0.6667, 0.3333, 0.0674], ["N", 0.8333, 0.6667, 0.0674], ["N", 0.8333, 0.1667, 0.0674], ["Ga", 0.0, 0.5, 0.1082], ["Ga", 0.1667, 0.8333, 0.1082], ["Ga", 0.0, 0.0, 0.1082], ["Ga", 0.1667, 0.3333, 0.1082], ["Ga", 0.3333, 0.6667, 0.1082], ["Ga", 0.3333, 0.1667, 0.1082], ["Ga", 0.5, 0.5, 0.1082], ["Ga", 0.6667, 0.8333, 0.1082], ["Ga", 0.5, 0.0, 0.1082], ["Ga", 0.6667, 0.3333, 0.1082], ["Ga", 0.8333, 0.6667, 0.1082], ["Ga", 0.8333, 0.1667, 0.1082], ["N", 0.1667, 0.6667, 0.1216], ["N", 0.3333, 1.0, 0.1216], ["N", 0.1667, 0.1667, 0.1216], ["N", 0.3333, 0.5, 0.1216], ["N", 0.5, 0.8333, 0.1216], ["N", 0.5, 0.3333, 0.1216], ["N", 0.6667, 0.6667, 0.1216], ["N", 0.8333, 1.0, 0.1216], ["N", 0.6667, 0.1667, 0.1216], ["N", 0.8333, 0.5, 0.1216], ["N", 0.0, 0.8333, 0.1216], ["N", 1.0, 0.3333, 0.1216], ["Ga", 0.1667, 0.6667, 0.1623], ["Ga", 0.3333, 1.0, 0.1623], ["Ga", 0.1667, 0.1667, 0.1623], ["Ga", 0.3333, 0.5, 0.1623], ["Ga", 0.5, 0.8333, 0.1623], ["Ga", 0.5, 0.3333, 0.1623], ["Ga", 0.6667, 0.6667, 0.1623], ["Ga", 0.8333, 1.0, 0.1623], ["Ga", 0.6667, 0.1667, 0.1623], ["Ga", 0.8333, 0.5, 0.1623], ["Ga", 0.0, 0.8333, 0.1623], ["Ga", 1.0, 0.3333, 0.1623], ["N", 0.0, 0.5, 0.1757], ["N", 0.1667, 0.8333, 0.1757], ["N", 0.0, 0.0, 0.1757], ["N", 0.1667, 0.3333, 0.1757], ["N", 0.3333, 0.6667, 0.1757], ["N", 0.3333, 0.1667, 0.1757], ["N", 0.5, 0.5, 0.1757], ["N", 0.6667, 0.8333, 0.1757], ["N", 0.5, 0.0, 0.1757], ["N", 0.6667, 0.3333, 0.1757], ["N", 0.8333, 0.6667, 0.1757], ["N", 0.8333, 0.1667, 0.1757], ["Ga", 0.0, 0.5, 0.2164], ["Ga", 0.1667, 0.8333, 0.2164], ["Ga", 0.0, 0.0, 0.2164], ["Ga", 0.1667, 0.3333, 0.2164], ["Ga", 0.3333, 0.6667, 0.2164], ["Ga", 0.3333, 0.1667, 0.2164], ["Ga", 0.5, 0.5, 0.2164], ["Ga", 0.6667, 0.8333, 0.2164], ["Ga", 0.5, 0.0, 0.2164], ["Ga", 0.6667, 0.3333, 0.2164], ["Ga", 0.8333, 0.6667, 0.2164], ["Ga", 0.8333, 0.1667, 0.2164], ["N", 0.1667, 0.6667, 0.2298], ["N", 0.3333, 1.0, 0.2298], ["N", 0.1667, 0.1667, 0.2298], ["N", 0.3333, 0.5, 0.2298], ["N", 0.5, 0.8333, 0.2298], ["N", 0.5, 0.3333, 0.2298], ["N", 0.6667, 0.6667, 0.2298], ["N", 0.8333, 1.0, 0.2298], ["N", 0.6667, 0.1667, 0.2298], ["N", 0.8333, 0.5, 0.2298], ["N", 0.0, 0.8333, 0.2298], ["N", 1.0, 0.3333, 0.2298], ["H", 0.3333, 1.0, 0.251], ["H", 0.1667, 0.1667, 0.251], ["H", 0.3333, 0.5, 0.251], ["H", 0.5, 0.8333, 0.251], ["H", 0.6667, 0.6667, 0.251], ["H", 0.6667, 0.1667, 0.251], ["H", 0.8333, 0.5, 0.251], ["H", 0.0, 0.8333, 0.251], ["H", 1.0, 0.3333, 0.251], ["O", 0.6934, 0.4669, 0.8726], ["O", 0.281, 0.9274, 0.9123], ["O", 0.3923, 0.8354, 0.7143], ["Si", 0.7135, 0.235, 0.7354], ["Nb", 0.6379, 0.9946, 0.8222], ["Si", 0.7402, 0.9846, 0.7582], ["O", 0.3939, 0.0704, 0.7645], ["O", 0.5625, 0.3496, 0.6565], ["Si", 0.0652, 0.4914, 0.777], ["O", 0.7045, 0.586, 0.7454], ["O", 0.1564, 0.9155, 0.8616], ["O", 0.5323, 0.7705, 0.8268], ["Nb", 0.5165, 0.1508, 0.6513], ["Nb", 0.072, 0.0657, 0.6966], ["O", 0.6321, 0.9435, 0.7834], ["O", 0.7248, 0.1943, 0.8134], ["O", 0.4862, 0.5283, 0.6246], ["Si", 0.3493, 0.5305, 0.774], ["O", 0.8572, 0.3733, 0.8538], ["O", 0.7185, 0.3534, 0.9632], ["O", 0.7801, 0.4565, 0.8093], ["O", 0.2284, 0.7407, 0.858], ["O", 0.1537, 0.8267, 0.6213], ["O", 0.6699, 0.6783, 0.6861], ["Nb", 0.2724, 0.8999, 0.834], ["O", 0.1855, 0.6754, 0.674], ["O", 0.1978, 0.1534, 0.9163], ["Nb", 0.1367, 0.9704, 0.9363], ["Nb", 0.9987, 0.2088, 0.6459], ["Nb", 0.6836, 0.4741, 0.7783], ["O", 0.1825, 0.5055, 0.7138], ["O", 0.32, 0.1343, 0.6256], ["O", 0.0183, 0.6049, 0.7681], ["O", 0.8305, 0.1766, 0.9606], ["O", 0.1961, 0.6679, 0.9155], ["O", 0.486, 0.9803, 0.9627], ["Nb", 0.3746, 0.8462, 0.936], ["Si", 0.001, 0.9649, 0.7606], ["Nb", 0.618, 0.6757, 0.7262], ["O", 0.1248, 0.9685, 0.6686], ["O", 0.4398, 0.5914, 0.7119], ["O", 0.6623, 0.6387, 0.9072], ["Si", 0.1424, 0.3704, 0.7333], ["O", 0.9848, 0.9418, 0.727], ["Nb", 0.6659, 0.66, 0.9461], ["O", 0.1994, 0.8489, 0.7425], ["O", 0.8816, 0.9964, 0.7711], ["O", 0.7155, 0.3405, 0.7593], ["O", 0.6626, 0.8091, 0.9618], ["O", 0.668, 0.6103, 0.8049], ["O", 0.5558, 0.143, 0.7235], ["O", 0.3103, 0.0929, 0.8186], ["O", 0.0414, 0.0427, 0.6227], ["O", 0.022, 0.991, 0.9617], ["O", 0.8203, 0.3381, 0.712], ["O", 0.1858, 0.8661, 0.9622], ["O", 0.0048, 0.5203, 0.6201], ["Si", 0.8285, 0.3333, 0.6787], ["O", 0.1495, 0.0994, 0.7701], ["O", 0.2733, 0.3949, 0.7535], ["O", 0.0964, 0.2291, 0.7164], ["O", 0.8318, 0.4699, 0.665], ["O", 0.4795, 0.372, 0.9083], ["O", 0.7663, 0.0042, 0.8432], ["O", 0.7779, 0.3447, 0.9069], ["Nb", 0.3261, 0.3136, 0.934], ["O", 0.3635, 0.48, 0.8057], ["Si", 0.8242, 0.4445, 0.8796], ["Nb", 0.5901, 0.6745, 0.649], ["O", 0.505, 0.5306, 0.862], ["O", 0.0113, 0.4836, 0.9625], ["O", 0.4936, 0.8424, 0.9139], ["O", 0.5017, 0.0307, 0.6226], ["O", 0.681, 0.8198, 0.6243], ["Si", 0.1752, 0.0813, 0.6432], ["Si", 0.1067, 0.7753, 0.7697], ["O", 0.8157, 0.6613, 0.9625], ["O", 0.3161, 0.6694, 0.9612], ["O", 0.9601, 0.5987, 0.8849], ["O", 0.3076, 0.6768, 0.6199], ["Nb", 0.361, 0.0065, 0.722], ["O", 0.9899, 0.4145, 0.8058], ["O", 0.9914, 0.8256, 0.7741], ["O", 0.2358, 0.5829, 0.7786], ["O", 0.3098, 0.4702, 0.916], ["O", 0.7667, 0.1297, 0.7451], ["O", 0.4536, 0.705, 0.6649], ["O", 0.926, 0.0534, 0.6752], ["O", 0.5022, 0.6401, 0.763], ["Nb", 0.5254, 0.6063, 0.8255], ["O", 0.4019, 0.0365, 0.6785], ["O", 0.2036, 0.359, 0.961], ["O", 0.1809, 0.2093, 0.6622], ["O", 0.0194, 0.3706, 0.9184], ["O", 0.6888, 0.1921, 0.6681], ["Nb", 0.132, 0.7696, 0.888], ["O", 0.2663, 0.0965, 0.7151], ["Si", 0.7157, 0.4459, 0.6413], ["Nb", 0.182, 0.5046, 0.9339], ["Nb", 0.8498, 0.3321, 0.9424], ["O", 0.9674, 0.3293, 0.6691], ["O", 0.8517, 0.1484, 0.6216], ["Nb", 0.329, 0.6703, 0.6967], ["O", 0.1974, 0.8171, 0.7991], ["O", 0.018, 0.8376, 0.9124], ["O", 0.7567, 0.5936, 0.6256], ["O", 0.4624, 0.9768, 0.8384], ["O", 0.3377, 0.195, 0.9619], ["O", 0.1358, 0.3352, 0.6215], ["O", 0.5093, 0.5026, 0.9616], ["Nb", 0.1562, 0.673, 0.636], ["Nb", 0.3316, 0.1648, 0.784], ["O", 0.4927, 0.3521, 0.7818], ["Si", 0.5816, 0.4986, 0.8873], ["Si", 0.8375, 0.3546, 0.8204], ["O", 0.6972, 0.325, 0.6192], ["O", 0.0253, 0.3682, 0.7544], ["O", 0.6885, 0.8661, 0.7334]]}, "definitions": "The barrier for holes is the channel's valence edge less the insulator's, and that for electrons is the insulator's conduction edge less the channel's. By our own rule, the glass's valence edge passes over one filled level for every 20 anions, which in oxides usually puts it 0.2 to 0.7 eV under the highest, and with nitrogen can put it further. Its conduction edge passes over up to as many empty levels that are spread over fewer than ten atoms.", "run_times": ["r²SCAN and HSE06 on the channel's crystal (4 atoms): 11 s on 16 vCPUs (Intel Xeon).", "melt, quench and vibrations of the glass with PET-MAD, 6 runs (99 atoms): 994 to 1,351 s each on 4 vCPUs (Intel Xeon).", "r²SCAN relaxation of the glass in the DFT code, 6 runs (99 atoms): 236 to 1,451 s each on 16 vCPUs (AMD EPYC, Intel Xeon).", "levels of the glass in the DFT code, once with HSE06 and twice with dielectric-dependent PBE0, 6 runs (99 atoms): 234 to 504 s each on 16 vCPUs (AMD EPYC, Intel Xeon).", "melt and quench of the insulator on the channel with PET-MAD, 10 runs (286 atoms): 634 to 1,940 s each on 16 vCPUs (AMD EPYC, Intel Xeon).", "r²SCAN relaxation of the stack in the DFT code, 10 runs (376 atoms): 416 to 824 s each on 16 vCPUs (AMD EPYC, Intel Xeon)."]}